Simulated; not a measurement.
{"film": "NiAl", "face": "NiAl(110)", "precursor": "Ni(CO)4", "co_reactants": ["Al(CH3CH(CH2)CH3)3"], "abbreviations": {"CH3CH(CH2)CH3": "isobutyl, C4H9"}, "about": "A calculated cycle of thermal atomic layer deposition (ALD), in growth on one face of the film itself, so it says nothing of nucleation on another material. Its values are calculated, and use a measurement only where they say so. The precursor and the process may never have been tried, and volatility wasn't calculated. * marks an adsorbed species, (g) a gas and (s) a solid. Formulas show which atoms are joined, and no multiple bonds.", "caveat": "In rev-vdW-DF2's tests of this slab with Cl, CO and an adatom, a finer k-mesh than the energies' moved an energy of adsorption by up to 0.02 eV (1.2%), a wider cell (where the site was the same) by 0.01 eV (1.1%), and more held layers by 0.04 eV (2.9%), where the percentages are of those energies' mean size.", "series": ["Thermal ALD on NiAl(110) with Al(CH3CH(CH2)CH3)3, in which the metal's precursor changes", "Thermal ALD on NiAl(110) from Ni(CO)4, in which the co-reactant changes", "Thermal ALD from Ni(CO)4 and Al(CH3CH(CH2)CH3)3, in which the film or its face changes"], "conditions": "Ni(CO)4 at 10 Pa for 2 s, then Al(CH3CH(CH2)CH3)3 at 100 Pa for 10 s, each followed by 5 s in vacuum.", "method": {"slab": "The slab was cut from the crystal at rev-vdW-DF2's lattice (a = 2.881 Å), and is 6.2 Å thick, with its lowest 50% of atoms held and Al and Ni outermost. In rev-vdW-DF2 it had the lowest surface energy of 8 endings of 5 low-index faces that aren't polar, each in its smallest cell, at chemical potentials midway between those of the film's equilibria with its two neighbouring solids.", "dft": "Plane-wave PAW DFT in our DFT code. Each adsorbed fragment and each step was calculated alone on a slab about 11 to 14 Å wide. Learned potentials proposed poses and paths, and rev-vdW-DF2 gave the structures and the adsorbates' harmonic vibrations. r²SCAN+rVV10, optB88-vdW and RPBE are single points on those. optB88-vdW is close kin to rev-vdW-DF2, so their agreement shows little. RPBE has no dispersion, and can leave a molecule unbound on those structures, which acts as a false barrier to its landing, so its kinetics means little for bulky precursors.", "network": "The steps were listed by rule: the loss of each ligand, the scissions of small fragments, chosen transfers of H and of ligands, and the ways to volatile products. A step outside that list may be faster. A metal complex or silane that any of our cycles doses is taken only in the pose in which it lands, even where a step makes it on the face. Some have a form that is lower by 0.2 to about 2 eV, so such a step can be far too slow. A larger ligand breaks down only by the one or two routes that a rough search with the learned potential PET-MAD found easiest, and takes H in one order. That choice matters: for one Ru precursor, adding other cycles' carbon fragments cut the growth 7 to 600 times, and the precursor's own deposition thousands of times. The co-reactant by itself runs on all this cycle's steps, which depend on the precursor's ligands, so its own deposit, and whether growth counts as self-limited, can differ greatly between cycles on one face.", "rates": "Harmonic transition-state theory, on the adsorbates' own modes less a saddle's lowest, with those under 50 cm⁻¹ raised to that, and ideal gases with their full entropy. There's no tunnelling, and equivalent paths count once. Diffusion and a molecule's landing in its adsorbed state are assumed to have no barrier. An atom joins or leaves a solid, with no barrier, as a bare adatom. On a flat face a lone one usually lies well above the solid, so the last ligand may leave more easily at a real step or island. A metal atom can also do so with one of the face's O, as at a kink, and in a further run with one halogen. Either can give etching, which may or may not be real. Where DFT's layers of a compound film's own elements, or of Al or Zn, gather into islands, atoms also pass straight between those and the solids, which can speed etching as well as growth, though a step's values are a lone adatom's. Other atoms first have to leave theirs.", "simulation": "Our own mean-field rate equations, with 15 sites a nm² and nothing fitted to measurements, ran from the clean face for up to 100 cycles. Residues can go on building up for thousands, so even a growth that isn't marked as still changing may later fall, or stop. By-products never return, one with a metal, Si or B but no C or H leaves no faster than its vapour pressure in that functional allows (where it isn't also a reactant, and the calculated solids and 100 Pa of O2 can make it up; RPBE's is often many powers of ten above the others', and can give false etching), and the face keeps its structure. In a cycle, residues stay on top and block the face, and a solid that their chemical potentials favour is only noted. The precursor was also run by itself, on the steps that all its cycles on this face share, and once more with its metal's carbides, nitrides, oxides and phosphides free to grow and one atomic layer of the film within reach. Any carbon of its own can also become graphite, with no barrier, in a third such run, and in no other. In those three its own O, and its N except on a nitride, are crowded as its other fragments are. No other solid has a surface of its own, so the model can miss the growth of an oxide that ends a real window. The cycles ended sooner only where they repeated exactly, or were very slow to integrate. Any others are marked as still changing if their deposit varied by over 5% plus 0.005 atoms a nm² in the last 30, unless they swing. A swing's mean can depend on the time steps. The metal and each calculated compound of the film's two elements can grow, with no barrier to nucleation or to mixing, though a bare metal atom reaches a compound only through its pure solid, and one atomic layer of the earlier film can react in each cycle, or in the whole of a reactant's run by itself. Many windows rest on that depth. Bare foreign adatoms that are under 1e-20 a site name no solid, unless the face also holds islands of them, or bare carbon chains.", "crowding": "A fragment's binding weakens as in DFT's layers of it, or of one with the same two or more atoms other than H, and steeply beyond the densest, which a small cell can make too sharp for a large ligand. Any other, and NH3, is raised by the layer's spreading pressure times its van der Waals footprint, and if it's volatile by at most its binding. Any attraction in DFT's layers is left out, unless single atoms gather into islands. A gas with a calculated vapour pressure counts as volatile above 1e-4 Pa, a sharp switch that can itself start or stop the growth. Only this cycle's own layers lend their curves, so another cycle on this face may crowd the same fragment differently. A molecule that may lie on top of the layer takes almost no room, so one that evaporates slowly can pile up past a layer. A metal complex's saddle is raised as its reactants are, and any other by the mean of its two sides. There are no hydrogen bonds between unlike species, so NH3 and H2O are hindered too much. In 5678 of our rev-vdW-DF2 calculations of a fragment or a saddle in a layer of another, made after this rule was chosen, the mean rise was 0.52 eV, and 0.80 eV by this rule, whose mean error was 0.50 eV (77% of the rises' mean size). 40% of those layers were of O, CO, Cl or F, and 75% on pure metals. A full layer can jam, since a step's products need their whole size in it, which can give a false lack of growth. Growth can be very sensitive to those sizes: making one residue 7% smaller cut one cycle's a hundredfold, and giving fragments that differ only in H their own sizes, in place of one, moved some onsets by over 200 K, in several functionals alike. The model also assumes that H crowds only H, that bare metal atoms crowd only each other, that a co-reactant's own O, N, halogen, Si, B, Al or Zn species crowd only each other (but for O beside a halide or oxide precursor), and that all the rest crowd each other. In DFT's layers those groups do crowd each other. The assumption stands in for a real layer's defects and for reactions on top of it, so the groups' amounts can add up to more than a real face holds. One further run has a single group. Where a layer was calculated in two cells, and its lone fragment binds more strongly in the wider one than in the narrower, that gain is left out, as is any smaller repulsion."}, "checks_against_measurements": ["This model missed our pass mark against published processes (70% of each outcome right, and temperatures within 50 K, better than guessing their median and 75% in order). So did an earlier version, whose cases guided its changes. It ran at its own doses, on flat faces, and is fitted to no case, but wasn't built blind to any. Growth counted, self-limited or not, at any temperature that the paper tried, unless one foreign solid stayed favoured. The figures are rev-vdW-DF2's. Its new cases are too few for a pass. Of 6 processes that grew the metal, it grew it in 3, but all of those are just old cases with one more dose. In 6 that grew an oxide or a nitride, it grew no metal, but nothing else either. For 7 precursors, its temperatures of decomposition were a mean 219 K from the published ones (42% of the absolute temperature; +162 K with its sign), or 120 K (23%; +40 K) if their carbon can become graphite, against 85 K for guessing their median. Many of the published ones are only upper bounds, and one is disputed. On the old cases, which are no test of the changes, it grew the metal in 19 of the 24 that did (RPBE in 4, and rev-vdW-DF2 in 2 if every adsorbate crowds every other), and wrongly in 3 of the 11 that didn't. It was off by 78 K (16%; +58 K) in 18 lowest reported temperatures of growth, against 47 K for guessing, and by 267 K (50%; +255 K) in 8 of decomposition, or 126 K (24%; +37 K) with graphite, against 86 K. Temperatures outside 50 to 650 °C count as those ends, and without graphite 9 of the 15 precursors didn't decompose below 650 °C. Most of the processes that grew the metal burn the ligands of Ru, Rh or Ir, and none confirms the model's growth from a chloride, or of a silicide or an aluminide.", "Against the tabulated enthalpies of 26 whole reactions of 12 precursors (halides, carbonyls and RuO₄), for each molecule of precursor, the mean absolute error was 1.57 eV (47% of the mean size) in rev-vdW-DF2, 1.59 (47%) in r²SCAN+rVV10, 1.94 (57%) in optB88-vdW and 1.76 (52%) in RPBE. Every one was too far uphill in every method, so the methods' spread doesn't show this error. VASP repeated three of them in all but RPBE, and was a further 0.05 to 0.36 eV uphill (2% to 13% of the error). In rev-vdW-DF2, 93 differences between them of over 0.3 eV (5.1 on average) were 15% off, and 95% had the right sign. So rev-vdW-DF2 missed our pass mark (0.5 eV and 15%). For 3 that burn two precursors' ligands, the mean absolute error was 5.53 eV (8.9% of the mean size) in rev-vdW-DF2, 4.46 (7.1%) in r²SCAN+rVV10, 5.67 (9.1%) in optB88-vdW and 4.88 (7.8%) in RPBE. So rev-vdW-DF2 missed our pass mark (the same).", "Against 15 barriers of small molecules on Ru, Rh, Ir and NiAl, derived from measurements (three are those of functionals that match molecular beams, one of them RPBE), the mean absolute error was 0.41 eV (46% of the mean size) in rev-vdW-DF2, 0.50 (55%) in r²SCAN+rVV10, 0.35 (39%) in optB88-vdW and 0.16 (18%) in RPBE. On average rev-vdW-DF2 put the 7 from the gas 0.56 eV (77%) too low, the 5 splittings on the surface 0.29 eV (31%) too low and the 3 recombinations 0.28 eV (22%) too high. In rev-vdW-DF2, 29 differences between them of over 0.2 eV (0.87 on average) were 58% off, and 86% had the right sign. So rev-vdW-DF2 missed our pass mark (0.2 eV and 25%, with differences under 50% off and 85% right in sign). RPBE met it. Trends between faces are barely tested. No measured case had a halogen, a precursor or a large ligand, or was on Mo or a silicide.", "Against 9 binding energies of H, O and small molecules on Ru, Rh and Ir, derived from measurements, the mean absolute error was 0.33 eV (29% of the mean size) in rev-vdW-DF2, 0.49 (43%) in r²SCAN+rVV10, 0.33 (29%) in optB88-vdW and 0.29 (25%) in RPBE. In rev-vdW-DF2, all of them were too strong. RPBE's error is mostly that of NH₃ and two alkanes, which it binds too weakly or not at all. In rev-vdW-DF2, 7 differences between them of over 0.2 eV (0.61 on average) were 25% off, and 100% had the right sign. So rev-vdW-DF2 missed our pass mark (0.2 eV and 25%, with differences under 50% off and 85% right in sign). Trends between faces are barely tested. No measured case had a halogen, a precursor or a large ligand, or was on Mo or a compound."], "this_network": {"fragments": 59, "steps": {"with a saddle": 80, "with no saddle on their lowest proposed path": 1, "dropped, since a fragment of theirs falls apart by itself": 1}, "layers": 13}, "how_steps_are_given": "Each functional's list is the reaction energy and the barrier (electronic, in eV), and log10 of the rate constant per second at 200, 300 and 400 °C. All are for the bare face, and count from reactants that lie apart, so crowding changes them. A rate is the constant times each reactant's coverage, and a landing's is for one site at its dose's pressure. The bonds and the prefactor are rev-vdW-DF2's, and the prefactor goes with the electronic barrier at 300 °C. The lists of fastest steps rank only scissions, chosen transfers and desorption, and not additions or most other reverse steps, which may be faster.", "cycle": {"simulation": "rev-vdW-DF2's at 50 °C", "outcome": "unlimited growth, off the film's composition, with solid C favoured", "its last cycle's balance for each Ni atom, to two figures, without traces but with side reactions, which an endless supply of gas can make huge": "Ni(CO)4(g) → Ni(s) + 4 CO(g)", "route": "One closed route along that cycle's net flows, for one unit of Ni. Others run beside it, so its net reaction needn't be the balance. On balance this route takes up no Al(CH3CH(CH2)CH3)3.", "net": {"reaction": "Ni(CO)4(g) → Ni(s) + 4 CO(g)", "electronic energy, and free energy at 200, 300 and 400 °C with each gas at 1 bar, in eV": {"rev-vdW-DF2": [2.85, 0.69, 0.28, -0.12], "r²SCAN+rVV10": [2.96, 0.81, 0.4, 0.0], "optB88-vdW": [2.76, 0.6, 0.19, -0.21], "RPBE": [2.65, 0.5, 0.09, -0.31]}, "agreement": "The functionals agree on the sign at 300 °C, where they differ by up to 0.31 eV, or 129% of its mean size.", "by_other_methods": {"about": "Enthalpy at 298 K, partly from measurement. The gases and the solid's free atoms are in each method, in Gaussians, with rev-vdW-DF2's vibrations. The atoms condense by their elements' measured enthalpies of sublimation (CRC Handbook, 2000), and a compound forms from its elements in rev-vdW-DF2. It has no spin–orbit coupling, whose lowering of a heavy atom would put deposition further downhill. No rate or simulation uses it. Against the tabulated enthalpies of 12 reductions of gaseous halides and oxides by H₂, the mean absolute error was 0.46 eV (20% of the mean size) in ωB97M-V, 0.55 (23%) in ωB97M(2) and 0.35 (15%) in CCSD(T). So ωB97M-V missed our pass mark (0.5 eV and 15%). On the 26 reactions by which the slabs' methods were checked, the mean absolute error was 0.72 eV (21% of the mean size) in ωB97M-V, 0.85 (25%) in ωB97M(2) and 0.32 (9.4%) in CCSD(T). On the 3 that burn ligands, the mean absolute error was 1.68 eV (2.7% of the mean size) in ωB97M-V, 1.68 (2.7%) in ωB97M(2) and 0.32 (2.1%) in CCSD(T) (on the 1 that gave a value). No scored case had Rh or Ir. The double hybrid ωB97M(2) can break down on Ni and Co complexes: it gives 4.0 eV for Ni(CO)4 → Ni + 4 CO, over twice CCSD(T)'s 1.9. No scored case had Co.", "enthalpy_at_25_°C_eV": {"CCSD(T)": 1.86, "ωB97M-V": 0.74, "ωB97M(2)": 4.01}}}, "doses": [{"dose": "Ni(CO)4", "sum": "Ni(CO)4(g) → Ni(s) + 4 CO(g)", "steps": [{"step": "Ni(CO)4(g) → Ni(CO)4*", "rev-vdW-DF2": [-1.73, 0.0, 3.8, 3.7, 3.7], "r²SCAN+rVV10": [-2.12, 0.0, 3.8, 3.7, 3.7], "optB88-vdW": [-1.66, 0.0, 3.8, 3.7, 3.7], "RPBE": [-0.4, 0.0, 3.2, 2.7, 2.3]}, {"step": "Ni(CO)4* → Ni(CO)3* + CO*", "note": "Its lowest proposed path had no saddle. Any further barrier is the height of a pose on that path over the lowest one.", "rev-vdW-DF2": [-0.43, 0.0, 13.0, 13.1, 13.1], "r²SCAN+rVV10": [-0.44, 0.0, 13.0, 13.1, 13.1], "optB88-vdW": [-0.4, 0.0, 13.0, 13.1, 13.1], "RPBE": [-0.5, 0.0, 13.0, 13.1, 13.1], "log10_prefactor": 13.1}, {"step": "Ni(CO)3* → Ni(CO)2* + CO*", "rev-vdW-DF2": [-0.02, 0.28, 9.8, 10.3, 10.7], "r²SCAN+rVV10": [0.02, 0.28, 9.7, 10.2, 10.6], "optB88-vdW": [-0.04, 0.28, 9.8, 10.3, 10.6], "RPBE": [-0.12, 0.29, 9.7, 10.2, 10.6], "bonds_at_the_saddle": "Ni–C 2.75 Å", "log10_prefactor": 12.7}, {"step": "Ni(CO)2* → Ni(CO)* + CO*", "rev-vdW-DF2": [0.39, 0.53, 7.2, 8.2, 8.9], "r²SCAN+rVV10": [0.39, 0.55, 7.0, 8.0, 8.8], "optB88-vdW": [0.38, 0.51, 7.5, 8.4, 9.1], "RPBE": [0.28, 0.47, 7.9, 8.8, 9.4], "bonds_at_the_saddle": "Ni–C 2.50 Å", "log10_prefactor": 12.9}, {"step": "Ni(CO)* → Ni* + CO*", "rev-vdW-DF2": [0.45, 0.68, 5.1, 6.3, 7.2], "r²SCAN+rVV10": [0.44, 0.65, 5.4, 6.6, 7.4], "optB88-vdW": [0.48, 0.73, 4.5, 5.9, 6.8], "RPBE": [0.55, 0.85, 3.2, 4.8, 5.9], "bonds_at_the_saddle": "Ni–C 2.75 Å", "log10_prefactor": 12.3}, {"step": "CO* → CO(g)", "times": "4", "rev-vdW-DF2": [1.29, 1.29, 2.7, 4.9, 6.4], "r²SCAN+rVV10": [1.47, 1.47, 0.7, 3.3, 5.0], "optB88-vdW": [1.23, 1.23, 3.2, 5.3, 6.8], "RPBE": [0.92, 0.92, 6.5, 8.0, 9.1], "log10_prefactor": 16.2}, {"step": "Ni* → Ni(s)", "reaction_energy_eV": {"rev-vdW-DF2": -0.96, "r²SCAN+rVV10": -1.2, "optB88-vdW": -0.92, "RPBE": -0.87}}]}]}, "competing_reactions": {"fastest_steps_of_each_reactant_and_ligand": {"Ni(CO)4*": [{"step": "Ni(CO)4* → Ni(CO)3* + CO*", "values": "as above"}, {"step": "Ni(CO)4* → Ni(CO)4(g)", "rev-vdW-DF2": [1.73, 1.73, -0.6, 2.5, 4.6], "r²SCAN+rVV10": [2.12, 2.12, -4.8, -1.0, 1.6], "optB88-vdW": [1.66, 1.66, 0.1, 3.0, 5.1], "RPBE": [0.4, 0.4, 13.0, 13.1, 13.1], "log10_prefactor": 17.7}], "Al(CH3CH(CH2)CH3)3*": [{"step": "Al(CH3CH(CH2)CH3)3* → Al(CH3CH(CH2)CH3)2* + CH3CH(CH2)CH3*", "rev-vdW-DF2": [-0.3, 0.08, 11.7, 11.8, 11.9], "r²SCAN+rVV10": [-0.39, 0.05, 12.0, 12.1, 12.1], "optB88-vdW": [-0.25, 0.13, 11.2, 11.4, 11.5], "RPBE": [-0.35, 0.24, 10.0, 10.4, 10.7], "bonds_at_the_saddle": "Al–C 2.82 Å", "log10_prefactor": 12.5}, {"step": "Al(CH3CH(CH2)CH3)3* → Al(CH3CH(CH2)CH3)3(g)", "rev-vdW-DF2": [1.25, 1.25, 5.8, 8.0, 9.6], "r²SCAN+rVV10": [1.38, 1.38, 4.4, 6.9, 8.6], "optB88-vdW": [1.36, 1.36, 4.6, 7.0, 8.7], "RPBE": [-0.62, 0.0, 13.0, 13.1, 13.1], "log10_prefactor": 19.0}], "CO*": [{"step": "CO* → CO(g)", "values": "as above"}, {"step": "CO* → C* + O*", "rev-vdW-DF2": [-0.24, 1.56, -4.3, -1.5, 0.4], "r²SCAN+rVV10": [-0.36, 1.58, -4.5, -1.7, 0.3], "optB88-vdW": [-0.36, 1.53, -4.0, -1.3, 0.7], "RPBE": [0.26, 2.04, -9.4, -5.7, -3.1], "bonds_at_the_saddle": "C–O 1.81 Å", "log10_prefactor": 12.2}], "CH3CH(CH2)CH3*": [{"step": "CH3CH(CH2)CH3* → CH3C(CH2)CH3* + H*", "rev-vdW-DF2": [-0.07, 0.66, 7.2, 8.3, 9.0], "r²SCAN+rVV10": [-0.09, 0.73, 6.5, 7.6, 8.5], "optB88-vdW": [-0.07, 0.66, 7.2, 8.2, 8.9], "RPBE": [-0.14, 0.74, 6.3, 7.5, 8.3], "bonds_at_the_saddle": "C–H 1.66 Å", "log10_prefactor": 14.0}, {"step": "CH3CH(CH2)CH3* → CH3CH(CH)CH3* + H*", "rev-vdW-DF2": [0.29, 0.74, 6.2, 7.4, 8.2], "r²SCAN+rVV10": [0.16, 0.68, 6.9, 8.0, 8.7], "optB88-vdW": [0.38, 0.83, 5.2, 6.6, 7.5], "RPBE": [0.46, 0.9, 4.5, 6.0, 7.0], "bonds_at_the_saddle": "C–H 1.82 Å", "log10_prefactor": 13.9}]}, "the_precursor_alone": {"about": "One dose and purge of the precursor on the clean face at 400 °C, in rev-vdW-DF2's simulation.", "gases_given_off_less_taken_up_per_nm2": {"CO(g)": 620000, "Ni(CO)4(g)": -160000, "CO2(g)": 0.017}, "left_on_each_nm2": {"Ni*": 1.7, "O*": 0.59, "C2*": 0.23, "C*": 0.16}, "one_of_its_routes": "Ni(CO)4(g) → Ni(s) + 4 CO(g)", "steps": [{"step": "Ni(CO)4(g) → Ni(CO)4*", "values": "as above"}, {"step": "Ni(CO)4* → Ni(CO)3* + CO*", "values": "as above"}, {"step": "Ni(CO)3* → Ni(CO)2* + CO*", "values": "as above"}, {"step": "Ni(CO)2* → Ni(CO)* + CO*", "values": "as above"}, {"step": "Ni(CO)* → Ni* + CO*", "values": "as above"}, {"step": "CO* → CO(g)", "times": "4", "values": "as above"}, {"step": "Ni* → Ni(s)", "values": "as above"}]}, "by_thermodynamics": {"about": "Each reactant's most favourable overall reaction by itself or with the film, whatever its rate, among the calculated solids and this network's gases, by rev-vdW-DF2's free energy at 300 °C.", "Ni(CO)4": {"reaction": "49/6 NiAl(s) + Ni(CO)4(g) → 11/6 Ni5Al3(s) + 4/3 Al2O3(s) + 4 C(s)", "electronic energy, and free energy at 200, 300 and 400 °C with each gas at 1 bar, in eV": {"rev-vdW-DF2": [-13.51, -11.48, -11.09, -10.68], "r²SCAN+rVV10": [-14.37, -12.34, -11.94, -11.54], "optB88-vdW": [-14.27, -12.24, -11.84, -11.44], "RPBE": [-9.69, -7.66, -7.27, -6.86]}, "agreement": "The functionals agree on the sign at 300 °C, where they differ by up to 4.67 eV, or 44% of its mean size."}, "Al(CH3CH(CH2)CH3)3": {"reaction": "2 NiAl(s) + Al(CH3CH(CH2)CH3)3(g) → Ni2Al3(s) + 21/4 C(s) + 27/4 CH4(g)", "electronic energy, and free energy at 200, 300 and 400 °C with each gas at 1 bar, in eV": {"rev-vdW-DF2": [-3.13, -6.94, -7.64, -8.32], "r²SCAN+rVV10": [-3.15, -6.96, -7.66, -8.35], "optB88-vdW": [-3.13, -6.94, -7.64, -8.32], "RPBE": [-3.36, -7.17, -7.88, -8.56]}, "agreement": "The functionals agree on the sign at 300 °C, where they differ by up to 0.24 eV, or 3% of its mean size."}}, "decomposition_in_the_gas": {"method": "Single points in Gaussian bases in our DFT code, on PBE0-D3(BJ) structures, for the single steps that a search with the learned potential OrbMol-v2 found likeliest. Saddles have transition-state theory's rates, and bonds that break without one a ceiling, from rejoining at every collision. The rates are for 10 Pa of the vapour in 100 Pa of N2, and are forward ones alone, so less is lost where the products rejoin. Surfaces, chains and routes of several steps aren't counted, and can be far faster. Against 5 measured rates of silanes' and aluminium alkyls' eliminations at high pressure, the rates were off by a mean factor of 18.1 in ωB97M-V, 19.8 in PBE0-D3(BJ) and 86.0 in r²SCAN-D4. As free-energy barriers, in ωB97M-V, 8 differences between them of over 0.2 eV (0.68 on average) were 29% off, and 100% had the right sign. So ωB97M-V missed our pass mark (tenfold, with differences under 50% off and 85% right in sign). No transition metal's rate was checked, nor the slowing at low pressure. These rates aren't in the simulation.", "Ni(CO)4": {"fastest_at_400_°C": "Ni(CO)4 → Ni(CO)3 + CO", "doubts": ["Some of these results are doubtful; see the notes after them."], "log10 of a ceiling on the calculated channels' forward rate per second at 200, 300 and 400 °C": {"ωB97M-V": [4.4, 5.4, 6.0], "PBE0-D3(BJ)": [3.4, 4.7, 5.5], "r²SCAN-D4": [1.8, 3.6, 4.7], "ωB97M(2)": [0.3, 2.5, 3.9], "CCSD(T)": [2.6, 4.2, 5.1]}, "notes_on_the_results": {"doubts": ["ωB97M-V's energy of Ni(CO)4 → Ni(CO)3 + CO is 29 kJ/mol below CCSD(T)'s 131 (both electronic), so the main value is unsure."]}}, "Al(CH3CH(CH2)CH3)3": {"fastest_at_400_°C": "Al(CH3CH(CH2)CH3)3 → AlH(CH3CH(CH2)CH3)2 + CH3C(CH2)CH3", "doubts": ["Some of these results are doubtful; see the notes after them."], "log10 of the calculated channels' forward rate per second at 200, 300 and 400 °C": {"ωB97M-V": [1.4, 3.6, 5.1], "PBE0-D3(BJ)": [2.2, 4.3, 5.7], "r²SCAN-D4": [3.6, 5.4, 6.4], "ωB97M(2)": [1.1, 3.3, 4.9], "CCSD(T)": [1.1, 3.3, 4.9]}, "notes_on_the_results": {"doubts": ["This molecule is one of the check's. At 140 °C and high pressure, ωB97M-V's rate for single molecules is 280 times too fast."]}}}}, "simulated_growth": {"about": "Simulated every 25 °C. Growth is the metal's atoms a nm² in the last cycle, and counts from 0.15. It's unlimited, as in chemical vapour deposition, if it's over 30 or if a dose of the precursor by itself still deposits over a quarter as much after 200 to 1,900 s of it, on the shared steps, which lack any traps or routes that this cycle's add. That deposit may then still be changing, by tenfold or more. What one reactant deposits otherwise is named at about that share, and etching is a net loss of the metal. Such rates assume an endless supply of gas. Self-limited growth needn't be saturated, since the cycle may clear the residues that stop a reactant by itself. A window is where growth is self-limited, the metal's share of the deposit is within 9 at.% of the film's, the precursor doesn't go on depositing with its residues, and no foreign solid is named. One is named only if it's favoured at the end of every dose (in unlimited growth, of the precursor's), among the elements and the incomplete set of compounds, nearly all binary, that were calculated. The face also has to hold over one atom a nm² of each of its foreign elements, even if only in whole ligands, so a solid may be favoured within a window too. Of several, the one that gains most for each of its atoms is named, though another may be more stable. Where the cycles swing, and no solid passes that test in all of them, one that passes it in over half of them is named. All four functionals put every checked deposition from a halide, a carbonyl or RuO4 too far uphill, by about half of its enthalpy's mean size, so a lack of growth, or etching, may be false even where they agree.", "doubt": "Any metal from the precursor by itself grows at this compound face's rates, though it would soon cover the face, so such growth may be false. The precursor's carbon has no sink in the model's main runs, so any that stays shuts the face, and limits the growth by assumption. A lack of deposition by the precursor alone, or a window's upper end, is therefore no sign that it's stable. In the other limit, if its carbon can also become graphite with no barrier, which may be too easy, the precursor alone first goes on depositing at 50 °C in rev-vdW-DF2. Only bare C atoms and chains become graphite, so any other fragments can jam the face, and delay that by over 100 K.", "rev-vdW-DF2": {"outcomes": {"50 to 450 °C": "unlimited growth, off the film's composition, with solid C favoured", "475 to 650 °C": "unlimited growth, off the film's composition, with solid C favoured; the co-reactant by itself, from the clean face, goes on depositing its own metal"}, "°C": [100, 150, 200, 250, 300, 350, 400], "Ni in a cycle": [15, 380, 4800, 8200, 34000, 50000, 6000], "Al in a cycle": [0, 0, 0.039, 1.1, 12, 100, 710], "Ni from the precursor alone, with no sink for its carbon": [14, 410, 6800, 63000, 170000, 160000, 160000], "Ni from the precursor alone, if its residues can form solids, and its carbon graphite, with no barrier": [14, 410, 6800, 63000, 170000, 160000, 160000], "atoms from Al(CH3CH(CH2)CH3)3 alone, in one dose after a long exposure of the clean face": [0, 0, 0.021, 0.57, 8.9, 72, 280], "still_changing_in_the_last_cycle": "200 °C", "where_the_layer_swings_from_cycle_to_cycle_so_that_the_last_ones'_mean_is_given": "450 °C", "C left in broken ligands by its first dose": [0, 0, 0, 0, 0, 0.34, 0.61]}, "r²SCAN+rVV10": {"outcomes": {"50 °C": "no growth of NiAl, with solid C favoured", "75 to 500 °C": "unlimited growth, off the film's composition, with solid C favoured", "525 to 550 °C": "unlimited growth, with solid C favoured", "575 °C": "unlimited growth, off the film's composition, with solid C favoured", "600 to 650 °C": "unlimited growth, off the film's composition, with solid C favoured; the co-reactant by itself, from the clean face, goes on depositing its own metal"}, "°C": [100, 150, 200, 250, 300, 350, 400], "Ni in a cycle": [2.6, 20, 160, 1300, 5100, 0.91, 0.4], "Al in a cycle": [0, 0, 0, 0.019, 0.26, 0, 0.0076], "Ni from the precursor alone, with no sink for its carbon": [2.5, 72, 1400, 15000, 100000, 160000, 160000], "Ni from the precursor alone, if its residues can form solids, and its carbon graphite, with no barrier": [2.5, 72, 1400, 15000, 100000, 160000, 160000], "still_changing_in_the_last_cycle": "150, 325, 375 to 400, 500 and 550 to 625 °C", "C left in broken ligands by its first dose": [0, 0, 0, 0, 0, 0.044, 1.4], "at_50_°C_where_the_cycles_give_no_growth": {"left_on_each_nm2": {"Al(CH3CH(CH2)CH3)*": 3.2, "Ni(CO)2*": 2.3, "CH3C(C)CH3*": 0.82, "Ni(CO)3*": 0.65}, "most_limiting_step": "CO* → CO(g), in the dose and purge of Ni(CO)4. Its barrier on the bare face is 1.47 eV. Made ten times faster both ways, it raises the growth a few cycles later from 0.029 to 0.14, the most of 4 tried that pile up no residue. Over the last 20 of 200 more cycles the mean growth is 0.14 with that haste, and 0.029 without."}}, "optB88-vdW": {"outcomes": {"50 to 500 °C": "unlimited growth, off the film's composition, with solid C favoured", "525 to 650 °C": "unlimited growth, off the film's composition, with solid C favoured; the co-reactant by itself, from the clean face, goes on depositing its own metal"}, "°C": [100, 150, 200, 250, 300, 350, 400], "Ni in a cycle": [19, 520, 8200, 7300, 32000, 110000, 130000], "Al in a cycle": [0, 0, 0.025, 0.71, 8.9, 71, 510], "Ni from the precursor alone, with no sink for its carbon": [18, 520, 8400, 74000, 170000, 160000, 160000], "Ni from the precursor alone, if its residues can form solids, and its carbon graphite, with no barrier": [18, 520, 8400, 74000, 170000, 160000, 160000], "atoms from Al(CH3CH(CH2)CH3)3 alone, in one dose after a long exposure of the clean face": [0, 0, 0.017, 0.38, 6.2, 63, 380], "still_changing_in_the_last_cycle": "450 to 525 °C", "C left in broken ligands by its first dose": [0, 0, 0, 0, 0, 0.24, 0.41]}, "RPBE": {"outcomes": {"50 °C": "unlimited growth, off the film's composition", "75 °C": "unlimited growth, off the film's composition, with solid C favoured", "100 to 150 °C": "unlimited growth, off the film's composition", "175 to 200 °C": "unlimited growth, off the film's composition, with solid C favoured", "225 to 650 °C": "unlimited growth, off the film's composition"}, "°C": [100, 150, 200, 250, 300, 350, 400], "Ni in a cycle": [52, 890, 4600, 8100, 6400, 4200, 3000], "Al in a cycle": [0, 0, 0, 0, 0, 0, 0], "Ni from the precursor alone, with no sink for its carbon": [52, 890, 4600, 8100, 6400, 4200, 3000], "Ni from the precursor alone, if its residues can form solids, and its carbon graphite, with no barrier": [52, 890, 4600, 8100, 6400, 4200, 3000], "C left in broken ligands by its first dose": [0, 0, 0, 0, 0, 0, 0]}, "rev-vdW-DF2, if every adsorbate crowds every other": {"50 °C": "no growth of NiAl, with solid C favoured", "75 to 650 °C": "unlimited growth, off the film's composition, with solid C favoured"}}, "one_simulated_cycle": {"about": "Cycle 100 of rev-vdW-DF2's simulation at 50 °C, on each nm². Only the largest amounts are given.", "doses": [{"dose": "Ni(CO)4", "gases_given_off_less_taken_up": {"CO(g)": 0.92, "Ni(CO)4(g)": -0.24}, "left_after_its_purge": {"Ni(CO)2*": 3.8, "Al(CH3CH(CH2)CH3)*": 3.2, "CH3C(C)CH3*": 0.084, "Ni*": 0.077, "CO*": 0.061}, "change_in_solids": {"Ni(s)": 0.14}}, {"dose": "Al(CH3CH(CH2)CH3)3", "gases_given_off_less_taken_up": {"CO(g)": 0.032}, "left_after_its_purge": {"Ni(CO)2*": 3.7, "Al(CH3CH(CH2)CH3)*": 3.2, "CO*": 0.2, "CH3C(C)CH3*": 0.084, "Ni*": 0.077}, "change_in_solids": {"Ni(s)": 0.093}}]}, "simulated_window_up_to_400_°C": {"rev-vdW-DF2": "none", "r²SCAN+rVV10": "none", "optB88-vdW": "none", "RPBE": "none", "agreement": "No functional has one.", "rev-vdW-DF2, if every adsorbate crowds every other": "none"}}